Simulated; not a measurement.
{"formula": "Cs2Yb2BiP", "space_group": "P4mm", "property": "a calculation that gave no result", "of": {"calculation": "an absorption spectrum with spin–orbit coupling", "settings": {"gap": "HSE06", "wavelength": 589, "thickness": 500}}, "method": {"name": "an absorption spectrum with spin–orbit coupling, for the crystal as relaxed in r²SCAN+rVV10", "program": "dft"}, "notes": ["The remaining notes are on the crystal's structure and ground state.", "r²SCAN binds trivalent Yb too weakly, by about 0.6 eV for each Yb atom beyond its usual error, and divalent YbCl₂ by 0.4, in our tests against measurement. It also puts Yb's filled 4f levels too high, which narrows the gap of a compound of divalent Yb or closes it.", "The ground state's two gaps alone don't show whether spin–orbit coupling has inverted the bands.", "Without spin–orbit coupling, the gap in r²SCAN+rVV10 of a compound of Pb, Bi or Po can be far wider than the real one, as it is in PbTe and Bi₂Te₃."], "structure": {"cell": {"a": 5.16, "c": 8.598}, "sites": [["Cs", "1a", 0, 0, 0], ["Cs", "1b", 0.5, 0.5, 0.2554], ["Yb", "2c", 0.5, 0, 0.6553], ["Bi", "1a", 0, 0, 0.4414], ["P", "1b", 0.5, 0.5, 0.8012]], "relaxed_in": "r²SCAN+rVV10", "starting_structure": "a calculated one from the Open Quantum Materials Database"}, "ground_state": {"method": "r²SCAN+rVV10", "program": "dft", "energy_above_hull_meV_per_atom": 111, "magnetic_order": "none"}, "notes_on_the_results": {"notes": ["With spin–orbit coupling r²SCAN's bands have no gap, against 0.12 eV without it, and a metal's spectrum with the coupling hasn't been set up here."]}, "run_times": {"this_calculation": ["r²SCAN single point, 2 runs (6 atoms): 11 s (150 k-points) and 15 s (75 k-points) on 4 vCPUs.", "r²SCAN single point with band energies, 2 runs (6 atoms, 100 k-points): 22 s (bands at 14 k-points) and 37 s (bands at 66 k-points) on 4 vCPUs (Intel Xeon).", "r²SCAN+SOC single point with band energies (6 atoms, 64 k-points, with a search for the band edges over many further k-points): 9 s on 16 vCPUs (Intel Xeon).", "Together these used 8.1 vCPU-minutes."]}}